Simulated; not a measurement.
{"formula": "RhSbS4", "space_group": "C2/m", "property": "effective masses", "method": {"name": "r²SCAN+rVV10 without spin–orbit coupling or phonons, as the bare bands' conductivity masses, averaged over each edge's carriers at 300 K", "program": "The DFT code and BoltzTraP2 26.3.1", "known_error": "We have no test on the edges of a gap that may lie between d levels, whose masses depend strongly on the functional."}, "notes": ["The layers lie in the bc plane.", "A carrier's mass is the harmonic mean over directions.", "The distance to the next band is the least at one k-point, among the states within 0.1 eV of the edge.", "Coordinates of k are in the reciprocal axes of the conventional cell.", "The remaining notes are on the crystal's structure and ground state.", "The gap in r²SCAN+rVV10 is typically 20 to 30% too narrow, by our tests."], "caution": "Some of these results are doubtful; see the notes after them.", "values": {"electron_mass_mₑ": 2.5, "electron_masses_by_direction_mₑ": {"normal to the ab plane": 1.7, "along b": 2.3, "along a": 6.2}, "electron_mass_within_layers_mₑ": 2.0, "electron_density_of_states_mass_mₑ": 4.3, "effective_density_of_conduction_states_at_300_K_per_cm3": 2.2e+20, "conduction_bottom_at": "zone-boundary point k = (0.5, 0.5, −0.5)", "distance_to_the_next_conduction_band_eV": 0.95, "hole_mass_mₑ": 1.4, "hole_masses_by_direction_mₑ": {"at 2° from a": 0.96, "along b": 1.1, "at 2° from the normal to the ab plane": 4.0}, "hole_mass_within_layers_mₑ": 1.6, "hole_density_of_states_mass_mₑ": 4.2, "effective_density_of_valence_states_at_300_K_per_cm3": 2.2e+20, "valence_top_at": "near k = (0, 0.11, 0)", "distance_to_the_next_valence_band_eV": 0.23}, "structure": {"cell": {"a": 11.545, "b": 3.573, "c": 6.148, "beta": 100.78}, "sites": [["Rh", "2a", 0, 0, 0], ["Sb", "2d", 0, 0.5, 0.5], ["S", "4i", 0.1236, 0, 0.3546], ["S", "4i", 0.3873, 0, 0.1127]], "relaxed_in": "r²SCAN+rVV10", "starting_structure": "a calculated one from the Alexandria database"}, "ground_state": {"method": "r²SCAN+rVV10", "program": "dft", "energy_above_hull_meV_per_atom": 0, "magnetic_order": "none"}, "notes_on_the_results": {"notes": ["HSE06 puts the valence top at Γ, so the holes' masses may differ from these."]}, "run_times": {"this_property": ["r²SCAN+rVV10 single point with band energies, 2 runs (6 atoms, 80 k-points): 5 s (bands at 1 k-point) and 10 s (bands at 121 k-points) on 4 vCPUs (AMD EPYC).", "r²SCAN+rVV10 single point with band energies, 4 runs (6 atoms, 80 k-points): from 6 s (bands at 320 k-points) to 8 s (bands at 294 k-points) on 16 vCPUs (AMD EPYC), summing to 27 s.", "BoltzTraP2, band interpolation and Boltzmann transport (6 atoms, 3 bands, 640 irreducible k-points): 9 s on 4 vCPUs (AMD EPYC).", "Together these used 8.8 vCPU-minutes."]}}